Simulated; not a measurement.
{"formula": "Ni2AgSi4", "space_group": "R-3m", "property": "plasma frequency and Fermi velocity", "method": {"name": "r²SCAN", "program": "The DFT code and BoltzTraP2 26.3.1", "known_error": "In our tests on 28 metals, its plasma frequencies missed the measured ones by 13% in the median and were mostly too high, most of all in the magnets Fe and FeSn, at 1.7 and 2.6 times the measured."}, "notes": ["BoltzTraP2 interpolated the bands from 256 irreducible k-points. The sums over the Fermi surface are at 300 K, without spin–orbit coupling. The plasma frequency is Drude's, unscreened. All electrons are taken to have one mean free path λ, which isn't calculated. Correlations that make electrons heavier are left out."], "structure": {"cell": {"a": 3.748, "c": 24.503}, "sites": [["Ni", "6c", 0, 0, 0.1048], ["Ag", "3a", 0, 0, 0], ["Si", "6c", 0, 0, 0.1985], ["Si", "6c", 0, 0, 0.4036]], "relaxed_in": "r²SCAN", "starting_structure": "a calculated one from the Alexandria database"}, "values": {"plasma_frequency_eV": 5.56, "rms_fermi_velocity_1e5_m_per_s": 8.76, "resistivity_times_mean_free_path_1e-16_ohm_m2": 14.6, "lowest_plasma_frequency_eV": 3.26, "highest_plasma_frequency_eV": 6.41, "resistivity_times_mean_free_path_along_best_axis_1e-16_ohm_m2": 11.2, "resistivity_times_mean_free_path_along_worst_axis_1e-16_ohm_m2": 37.4}, "ground_state": {"method": "r²SCAN", "program": "dft", "energy_above_hull_meV_per_atom": 57, "magnetic_order": "none"}, "notes_on_the_results": {"notes": ["The plasma frequency is 6.41 eV in the ab plane and 3.26 along c, with a root mean square of 5.56. On their own k-mesh, these sums have 0.22 states per eV and atom at the Fermi level.", "The resistivity times λ is 11.2 × 10⁻¹⁶ Ω m² in the ab plane and 37.4 along c, with a harmonic mean of 14.6."]}, "run_times": {"this_property": ["r²SCAN single point with band energies, 2 runs (7 atoms, 512 k-points): 11 s (bands at 88 k-points) and 16 s (bands at 256 k-points) on 4 vCPUs (AMD EPYC).", "r²SCAN single point with band energies (7 atoms, 512 k-points, bands at 320 k-points): 9 s on 16 vCPUs (AMD EPYC).", "BoltzTraP2, band interpolation and Boltzmann transport, 2 runs (7 atoms, 6 bands): 14 s (256 irreducible k-points) and 16 s (88 irreducible k-points) on 4 vCPUs (AMD EPYC).", "Together these used 6.2 vCPU-minutes."]}}